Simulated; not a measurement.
{"formula": "ScTi2Te4", "space_group": "C2/m", "property": "altermagnetism and spin splitting", "method": {"name": "r²SCAN+rVV10", "program": "dft", "known_error": "Its classing of a given order agreed with a second analysis for all 137 antiferromagnets in our tests, so it is as sure as the calculated order and structure."}, "notes": ["The values leave out spin–orbit coupling.", "The remaining notes are on the crystal's structure and ground state.", "r²SCAN+rVV10 can give a metal moments that are too large, or that the real one lacks, and can choose the wrong order."], "caution": "The crystal's structure or ground state is in some doubt; see the notes after the results.", "structure": {"cell": {"a": 14.841, "b": 3.942, "c": 7.012, "beta": 116.63}, "sites": [["Sc", "2a", 0, 0, 0], ["Ti", "4i", 0.253, 0, 0.2981], ["Te", "4i", 0.1137, 0, 0.458], ["Te", "4i", 0.3602, 0, 0.0256]], "relaxed_in": "r²SCAN+rVV10", "starting_structure": "a calculated one from the Alexandria database"}, "values": {"is_altermagnet": false, "largest_spin_moment_within_a_sphere_μB": 1.11}, "ground_state": {"method": "r²SCAN+rVV10", "program": "dft", "energy_above_hull_meV_per_atom": 7, "magnetic_order": "antiferromagnetic", "kind_of_order_is_decided_in_this_method": false}, "notes_on_the_results": {"notes": ["In the calculated order, spins are parallel out to 4.59 Å, and opposed in 1/3 of the Ti–Ti pairs at 6.57 Å and in all at 6.76 Å. The real crystal's pattern can be another.", "It isn't an altermagnet, since a translation takes one spin's atoms to the other's, which makes the two spins' bands the same at every k-point. None of the orders that were searched is one.", "The remaining notes are on the crystal's structure and ground state.", "The magnetic order is undecided, since the lowest states are too close to rank with confidence."]}}